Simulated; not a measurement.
{"formula": "TlCrTe2", "space_group": "P-3m1", "property": "magnetic ground state among collinear orders", "method": {"name": "r²SCAN+rVV10", "program": "dft", "known_error": "On metals of V to Ni other than oxides and halides in our tests, it told rightly whether a magnet has a net moment or is an antiferromagnet in 82 of 96, made strong magnets' net moments 14% too large on average, and gave moments to 13 of 22 that have no magnetic order. Its competing phases and elements may have used one too. Put on one zero, their energies agreed within 0.13 meV per atom in nine of ten, but about one magnetic run in fifty ended in another state."}, "notes": ["The moments are spins alone, and a site's is that within a sphere whose radius is about 0.4 of its atom's shortest bond.", "The values with spin–orbit coupling rest on a further run, with no atom moved and the spins started along c. All the others leave it out.", "r²SCAN+rVV10 can give a metal moments that are too large, or that the real one lacks, and can choose the wrong order."], "caution": "Some of these results are doubtful; see the notes after them.", "values": {"magnetic_order": "antiferromagnetic", "kind_of_order_is_decided_in_this_method": false, "net_moment_μB_per_formula_unit": 0.0, "site_moments_μB": {"Cr": [3.25, -3.25], "Te": [0.14, -0.14]}, "with_spin_orbit": {"sizes_of_spin_moments_μB": {"Cr": 3.26}}, "without_it_on_the_same_k_points": {"sizes_of_spin_moments_μB": {"Cr": 3.25}}, "list_of_orders": [{"order": "the ground state's order (spins opposed in none of the Cr–Cr pairs at 4.08 Å, none at 7.06 Å and half at 7.89 Å)", "energy_meV_per_magnetic_atom": -1.3}, {"order": "spins opposed in none of the Cr–Cr pairs at 4.08 Å, none at 7.06 Å and all at 7.89 Å", "energy_meV_per_magnetic_atom": -0.1}, {"order": "parallel spins", "energy_meV_per_magnetic_atom": 0}, {"order": "spins opposed in 1/3 of the Cr–Cr pairs at 4.08 Å, 2/3 at 7.06 Å and none at 7.89 Å", "energy_meV_per_magnetic_atom": 32}]}, "structure": {"cell": {"a": 4.078, "c": 7.891}, "sites": [["Tl", "1a", 0, 0, 0], ["Cr", "1b", 0, 0, 0.5], ["Te", "2d", "1/3", "2/3", 0.3153]], "relaxed_in": "r²SCAN+rVV10", "starting_structure": "a calculated one from the Materials Project"}, "ground_state": {"method": "r²SCAN+rVV10", "program": "dft", "energy_above_hull_meV_per_atom": 0}, "notes_on_the_results": {"notes": ["By their coarse meshes of k-points, the list's energies can be several meV off.", "The magnetic order is undecided, since the lowest states are too close to rank with confidence. One of them has a net moment of 3.1 μB per formula unit, and the values are for another. Spins are parallel out to 7.06 Å, and opposed in half of the Cr–Cr pairs at 7.89 Å and in none at 8.16 Å. The spins form (001) layers 7.9 Å apart, two up and two down.", "This is the lowest state found from eight collinear starts. The list's distances and energies, per Cr, are from rougher runs with fewer k-points, on the structure relaxed from parallel spins. With the two compared states relaxed and with the full k-points, this state lies 1.2 meV per Cr below parallel spins. The list leaves out further states, from +63 up."]}}